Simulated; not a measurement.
{"formula": "AgCuO2", "space_group": "I4_122", "property": "band gap", "method": {"name": "HSE06, without phonons or spin–orbit coupling", "program": "dft", "known_error": "In our tests on nine magnetic oxides of copper, HSE06's gap was always wider than the measured one, by 1.4 eV on average."}, "notes": ["Whether the gap is direct is judged in the zone of the magnetic cell, which is twice as large as the crystal's primitive cell and folds its bands.", "HSE06 can hold up moments and open a false gap in a compound of more than divalent copper that is really a metal.", "The remaining notes are on the crystal's structure and ground state.", "r²SCAN binds monovalent Cu in oxides too weakly against divalent Cu and the metal, by about 0.1 eV for each Cu atom in our test against measurement. So it makes Cu₂O unstable against CuO and Cu, though the real one is stable.", "r²SCAN can choose the wrong magnetic order, or give one to a crystal that really has none."], "caution": "The crystal's structure or ground state is in some doubt; see the notes after the results.", "values": {"band_gap_eV": 1.44, "gap_type": "indirect", "least_direct_gap_eV": 1.73, "sizes_of_the_largest_moments_within_atomic_spheres_μB": {"Cu": 0.69, "Ag": 0.43, "O": 0.25}}, "structure": {"cell": {"a": 4.366, "c": 10.516}, "sites": [["Ag", "4a", 0, 0, 0], ["Cu", "4b", 0, 0, 0.5], ["O", "8f", 0.2984, 0.25, 0.125]], "relaxed_in": "r²SCAN", "starting_structure": "a calculated one from the Alexandria database"}, "ground_state": {"method": "r²SCAN", "program": "dft", "energy_above_hull_meV_per_atom": 70, "band_gap_eV": 0.1, "magnetic_order": "antiferromagnetic"}, "notes_on_the_results": {"notes": ["The remaining notes are on the crystal's structure and ground state.", "The crystal lies 70 meV per atom above another structure of this formula, in space group P6_3/mmc.", "Another structure of this formula, a measured one (COD 1509290) in space group C2/m, lies 42 meV per atom below the crystal.", "In its magnetic order, a distortion strains the crystal by up to 2.5% and shifts atoms by up to 0.04 Å, which is averaged out in the structure that is given."]}, "run_times": {"this_property": ["HSE06 single point with band energies, 2 runs (16 atoms, 36 k-points, spin-polarised): 71 s (bands at 5 k-points) and 2.0 min (bands at 8 k-points) on 16 vCPUs (Intel Xeon)."]}}